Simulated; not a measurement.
{"formula": "MgHf2Pt9", "space_group": "P4/mmm", "property": "electric field gradients and quadrupole couplings", "method": {"name": "r²SCAN", "program": "dft", "known_error": "These runs use's own PAW data, which differ from the ground state's."}, "notes": ["The gradients are for atoms at rest. Vzz is the tensor's principal value of largest size. A coupling is the size of eQVzz/h, for the isotope's tabulated quadrupole moment Q (Stone, IAEA, INDC(NDS)-0833, 2021). A site's number counts its element's sites in the structure's order.", "Spin–orbit coupling is left out, which can move the gradients at and beside Hf and Pt. In our tests it moved some heavy elements' by next to nothing, and Bi's in Bi₂Se₃ by over half."], "caution": "Some of these results are doubtful; see the notes after them.", "values": {"sites": {"Mg": {"Vzz_1e21_V_per_m2": 0.15, "asymmetry": 0.0, "isotope": "25Mg", "quadrupole_coupling_size_MHz": 0.736, "highest_NQR_line_MHz": 0.221}, "Hf": {"Vzz_1e21_V_per_m2": -0.95, "asymmetry": 0.0, "isotope": "177Hf", "quadrupole_coupling_size_MHz": 77.6, "highest_NQR_line_MHz": 16.6}, "Pt1": {"Vzz_1e21_V_per_m2": -1.71, "asymmetry": 0.0, "Vzz_axis": "along c"}, "Pt2": {"Vzz_1e21_V_per_m2": -6.13, "asymmetry": 0.25, "Vzz_axis": "at right angles to c"}, "Pt3": {"Vzz_1e21_V_per_m2": -8.54, "asymmetry": 0.0, "Vzz_axis": "along c"}, "Pt4": {"Vzz_1e21_V_per_m2": -7.21, "asymmetry": 0.08, "Vzz_axis": "at right angles to c"}}}, "structure": {"cell": {"a": 3.986, "c": 11.905}, "sites": [["Mg", "1a", 0, 0, 0], ["Hf", "2g", 0, 0, 0.3275], ["Pt", "1c", 0.5, 0.5, 0], ["Pt", "2e", 0, 0.5, 0.5], ["Pt", "2h", 0.5, 0.5, 0.3327], ["Pt", "4i", 0, 0.5, 0.1649]], "relaxed_in": "r²SCAN", "starting_structure": "a calculated one from the Alexandria database"}, "ground_state": {"method": "r²SCAN", "program": "dft", "energy_above_hull_meV_per_atom": 0, "magnetic_order": "none"}, "notes_on_the_results": {"notes": ["By Löwdin's projections in the DFT code, Pt2's d orbitals hold 8.97 electrons, and dxy + dx²−y² − (dxz + dyz)/2 − dz² is +0.02, with z along the axis of Vzz; Pt3's d orbitals hold 8.96 electrons, and dxy + dx²−y² − (dxz + dyz)/2 − dz² is 0.00, with z along the axis of Vzz; Pt4's d orbitals hold 9.02 electrons, and dxy + dx²−y² − (dxz + dyz)/2 − dz² is +0.07, with z along the axis of Vzz. These counts move charge from anions to cations, so they compare only between sites with like neighbours, and to about 0.03 electron. A positive imbalance makes Vzz more positive, but uneven p orbitals, which aren't counted, often outweigh it.", "The gradient at Pt1, Pt2, Pt3 and Pt4 is what is left of large parts that cancel.", "At Mg and Hf, a coarser mesh of k-points may change the gradient by up to a quarter, or by 0.04 × 10²¹ V/m² where it is small.", "We haven't compared a gradient at Pt1, Pt2, Pt3 and Pt4 with measurement, so the known error doesn't cover it."]}, "run_times": {"this_property": ["r²SCAN single point with electric field gradients (12 atoms, 968 k-points): 56 s on 4 vCPUs (Intel Xeon).", "r²SCAN single point with electric field gradients on a coarser k-mesh as a check (12 atoms, 486 k-points): 80 s on 4 vCPUs (Intel Xeon).", "r²SCAN single point (12 atoms, 486 k-points): 47 s on 4 vCPUs (AMD EPYC).", "Together these used 12 vCPU-minutes."]}}